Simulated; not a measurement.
{"formula": "Sc3Pd5Zn", "space_group": "P6_3/mcm", "property": "plasma frequency and Fermi velocity", "method": {"name": "r²SCAN", "program": "The DFT code and BoltzTraP2 26.3.1", "known_error": "In our tests on 28 metals, its plasma frequencies missed the measured ones by 13% in the median and were mostly too high, most of all in the magnets Fe and FeSn, at 1.7 and 2.6 times the measured."}, "notes": ["BoltzTraP2 interpolated the bands from 952 irreducible k-points. The sums over the Fermi surface are at 300 K, without spin–orbit coupling. The plasma frequency is Drude's, unscreened. All electrons are taken to have one mean free path λ, which isn't calculated. Correlations that make electrons heavier are left out."], "structure": {"cell": {"a": 7.926, "c": 5.502}, "sites": [["Sc", "6g", 0.364, 0, 0.25], ["Pd", "4d", "1/3", "2/3", 0], ["Pd", "6g", 0.7001, 0, 0.25], ["Zn", "2b", 0, 0, 0]], "relaxed_in": "r²SCAN", "starting_structure": "a calculated one from the Alexandria database"}, "values": {"plasma_frequency_eV": 4.5, "rms_fermi_velocity_1e5_m_per_s": 5.27, "resistivity_times_mean_free_path_1e-16_ohm_m2": 13.3, "lowest_plasma_frequency_eV": 4.46, "highest_plasma_frequency_eV": 4.57, "resistivity_times_mean_free_path_along_best_axis_1e-16_ohm_m2": 13.1, "resistivity_times_mean_free_path_along_worst_axis_1e-16_ohm_m2": 13.4}, "ground_state": {"method": "r²SCAN", "program": "dft", "energy_above_hull_meV_per_atom": 54, "magnetic_order": "none"}, "notes_on_the_results": {"notes": ["The plasma frequency is 4.46 eV in the ab plane and 4.57 along c, with a root mean square of 4.50. On their own k-mesh, these sums have 0.46 states per eV and atom at the Fermi level.", "The resistivity times λ is 13.4 × 10⁻¹⁶ Ω m² in the ab plane and 13.1 along c, with a harmonic mean of 13.3."]}, "run_times": {"this_property": ["r²SCAN single point with band energies, 10 runs (18 atoms, 175 k-points): from 18 s (bands at 35 k-points) to 73 s (bands at 320 k-points) on 16 vCPUs (Intel Xeon), summing to 8.6 min.", "BoltzTraP2, band interpolation and Boltzmann transport, 5 runs (18 atoms, 7 bands): from 3 s (84 irreducible k-points) to 14 s (952 irreducible k-points) on 4 vCPUs (AMD EPYC), summing to 31 s.", "Together these used 2.3 vCPU-hours."]}}